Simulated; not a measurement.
{"formula": "TlMg4Mn6O15", "space_group": "R32", "property": "orbital make-up of the electronic states", "method": {"name": "r²SCAN+U (U = 1.7 eV on Mn), with Löwdin's projections of the states", "program": "our DFT code", "known_error": "In our tests on eleven compounds of Cr to Ni, VASP's U, which acts on other orbitals than our DFT code's, gave the d states 1 to 9 points more of the valence edge, in one made the lowest empty state another band's, and moved the d states' centre up by up to 0.4 eV and the anion's p down by up to 0.6 in the five where those were compared, while another choice of orbitals often changes a share by 10 to 60% of itself."}, "notes": ["Our DFT code projects the states on free atoms' orbitals, made orthogonal by Löwdin's method, and our own script averages over energy, so counts and shares are approximate.", "A shell's centre is the mean energy of the middle 80% of its filled states, over all its element's atoms, and its marks are the means around their 10% and 90% points. Its count includes its share of the bonds, so a formally empty shell has one too.", "What a shell has below the lowest energy that is counted, as in the 2s bands of N, O and F, is left out, so its count can be short.", "Energies are from the valence-band top, and states are counted down to −12 eV, or −17 for Tl 6s. A shell may have gaps between its marks, so its centre is a mean and needn't be a level. Weight in a distant band can pull a mark far out, and the centre too.", "The U lowers the filled states of the shell that it acts on and raises the empty ones, so these figures depend on its size.", "The shares of the highest filled and the lowest empty state are means over any states that are degenerate with them. Those within 0.3 eV can differ, since a flatter band nearby can outweigh that state.", "The rest of the states lies in shells that aren't named, such as most elements' outer s, or in no orbital, as between the atoms. Most metals' empty p shells aren't projected on, so their neighbours' counts and shares take in part of that weight.", "These states are calculated without spin–orbit coupling, which would split Tl 6p.", "The remaining notes are on the crystal's structure and ground state.", "In our tests on oxides, the gap in r²SCAN with a U missed measured ones by 0.5 eV on average, and was about as often too wide as too narrow.", "r²SCAN+U can choose the wrong magnetic order, or give one to a crystal that really has none."], "caution": "The crystal's structure or ground state is in some doubt; see the notes after the results.", "structure": {"cell": {"a": 11.757, "c": 7.166}, "sites": [["Tl", "3a", 0, 0, 0], ["Mg", "3b", 0, 0, 0.5], ["Mg", "9e", 0.5013, 0, 0.5], ["Mn", "9e", 0.2526, 0, 0.5], ["Mn", "9e", 0.751, 0, 0.5], ["O", "9d", 0.2669, 0, 0], ["O", "9d", 0.4826, 0, 0], ["O", "9d", 0.7292, 0, 0], ["O", "18f", 0.0883, 0.1808, 0.6393]], "relaxed_in": "r²SCAN+U (U = 1.7 eV on Mn)", "starting_structure": "a guess, made by putting other elements into another crystal's structure, and relaxing or resizing it with learned potentials"}, "values": {"filled_shells": {"Tl 6s": {"electrons_per_atom": 1.9, "centre_eV": -3.73, "lower_mark_eV": -5.7, "upper_mark_eV": -1.6}, "Tl 6p": {"electrons_per_atom": 0.5, "centre_eV": -3.67, "lower_mark_eV": -5.6, "upper_mark_eV": -1.4}, "Mn 3d": {"electrons_per_atom": 4.9, "centre_eV": -4.13, "lower_mark_eV": -6.3, "upper_mark_eV": -1.5}, "O 2p": {"electrons_per_atom": 5.1, "centre_eV": -3.5, "lower_mark_eV": -5.8, "upper_mark_eV": -1.5}}, "shares_within_0.3_eV_of_the_valence_band_top_percent": {"O 2p": 51, "Mn 3d": 44, "the rest": 5}, "shares_within_0.3_eV_of_the_conduction_band_bottom_percent": {"Mn 3d": 56, "O 2p": 32, "Tl 6p": 2, "Tl 6s": 1, "the rest": 9}, "shares_of_the_highest_filled_state_percent": {"O 2p": 55, "Mn 3d": 42, "the rest": 3}, "shares_of_the_lowest_empty_state_percent": {"Mn 3d": 58, "O 2p": 28, "Tl 6p": 3, "Tl 6s": 1, "the rest": 10}, "other_spins_edge_below_the_valence_band_top_eV": 1.41, "other_spins_edge_above_the_conduction_band_bottom_eV": 1.28, "top_and_bottom_have_opposite_spins": false}, "ground_state": {"method": "r²SCAN+U", "program": "our DFT code", "energy_above_hull_meV_per_atom": 0, "magnetic_order": "ferromagnetic"}, "notes_on_the_results": {"notes": ["The remaining notes are on the crystal's structure and ground state.", "The electrons with a U may settle in several states, and this is the lowest that a search found in this cell."]}, "run_times": {"this_property": ["Our DFT code, r²SCAN+U single point with density of states (26 atoms, 5×5×5 k-mesh, 10×10×10 k-mesh for the density of states, spin-polarised): 82 s on 16 vCPUs (AMD EPYC)."]}}